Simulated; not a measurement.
{"formula": "NdNbO4", "space_group": "C2/c", "property": "Raman spectrum", "method": {"name": "harmonic modes at Γ, from force constants, Born charges and Raman tensors by perturbation theory in r²SCAN, with Placzek's formula for a powder's areas at 532 nm and 300 K, off resonance", "program": "Our DFT code, with our own scripts for the modes, their symmetries and their areas", "known_error": "In our tests on 40 insulators, half of 110 measured Raman lines were met within 1.4%, and nine in ten within 7%; the line of largest area was the one that is measured strongest in 8 of 10 crystals (whose spectra we took from memory), and no efficiency was set against a measured one."}, "notes": ["Strongest means of largest area. Widths aren't calculated, and a narrow line may stand taller.", "Only a few kinds of bond are examined in naming a mode's motion, so it may also stretch others.", "Our tests of these vibrations against measurement had no crystal with a partly filled 4f shell in the core.", "The remaining notes are on the crystal's structure and ground state.", "Nd is calculated as trivalent, with its 4f electrons held in the core, so their moment and levels are left out. Its PAW file is pslibrary's, regenerated with an added f projector that was set by agreement with VASP.", "The gap in r²SCAN is usually too narrow, but the 4f levels that are left out, above all Pr's and Tb's, can really lie inside a wide gap, and make the real one narrower still."], "caution": "Some of these results are doubtful; see the notes after them.", "structure": {"cell": {"a": 7.303, "b": 11.363, "c": 5.197, "beta": 131.76}, "sites": [["Nd", "4e", 0, 0.1284, 0.25], ["Nb", "4e", 0, 0.608, 0.25], ["O", "8f", 0.1527, 0.2928, 0.6598], ["O", "8f", 0.2421, 0.4665, 0.1852]], "relaxed_in": "r²SCAN", "starting_structure": "a measured one from the Crystallography Open Database"}, "values": {"lines_allowed_by_symmetry": 18, "strongest_line_cm-1": 810, "strongest_line_percent_of_area": 25, "strongest_line_efficiency_1e-9_per_cm_per_sr": 320, "total_efficiency_1e-9_per_cm_per_sr": 1300, "lines": [{"frequency_cm-1": 110, "symmetry": "Ag", "area_percent_of_strongest": 64, "kinetic_energy_and_motion": "Nb 55%, O 23%, Nd 22%"}, {"frequency_cm-1": 118, "symmetry": "Bg", "area_percent_of_strongest": 7, "kinetic_energy_and_motion": "Nd 58%, Nb 33%"}, {"frequency_cm-1": 128, "symmetry": "Bg", "area_percent_of_strongest": 2, "kinetic_energy_and_motion": "Nd 90%"}, {"frequency_cm-1": 172, "symmetry": "Bg", "area_percent_of_strongest": 5, "kinetic_energy_and_motion": "Nd 42%, Nb 36%, O 21%"}, {"frequency_cm-1": 180, "symmetry": "Ag", "area_percent_of_strongest": 8, "kinetic_energy_and_motion": "Nd 75%, O 16%"}, {"frequency_cm-1": 204, "symmetry": "Bg", "area_percent_of_strongest": 3, "kinetic_energy_and_motion": "Nb 58%, O 39%; shifts NbO₄ groups"}, {"frequency_cm-1": 233, "symmetry": "Ag", "area_percent_of_strongest": 25, "kinetic_energy_and_motion": "O 95%; turns NbO₄ groups"}, {"frequency_cm-1": 303, "symmetry": "Bg", "area_percent_of_strongest": 3, "kinetic_energy_and_motion": "O 87%; turns NbO₄ groups"}, {"frequency_cm-1": 326, "symmetry": "Ag", "area_percent_of_strongest": 72, "kinetic_energy_and_motion": "O 100%; bends NbO₄ groups"}, {"frequency_cm-1": 336, "symmetry": "Ag", "area_percent_of_strongest": 59, "kinetic_energy_and_motion": "O 88%; bends NbO₄ groups"}, {"frequency_cm-1": 351, "symmetry": "Bg", "area_percent_of_strongest": 1, "kinetic_energy_and_motion": "O 76%, Nb 22%; turns NbO₄ groups"}, {"frequency_cm-1": 405, "symmetry": "Bg", "area_percent_of_strongest": 16, "kinetic_energy_and_motion": "O 96%; bends NbO₄ groups"}, {"frequency_cm-1": 416, "symmetry": "Bg", "area_percent_of_strongest": 8, "kinetic_energy_and_motion": "O 99%; stretches Nd–O"}, {"frequency_cm-1": 435, "symmetry": "Ag", "area_percent_of_strongest": 10, "kinetic_energy_and_motion": "O 99%; bends NbO₄ groups"}, {"frequency_cm-1": 648, "symmetry": "Bg", "area_percent_of_strongest": 4, "kinetic_energy_and_motion": "O 86%; stretches Nb–O antisymmetrically"}, {"frequency_cm-1": 680, "symmetry": "Ag", "area_percent_of_strongest": 6, "kinetic_energy_and_motion": "O 84%, Nb 16%; stretches Nb–O antisymmetrically"}, {"frequency_cm-1": 687, "symmetry": "Bg", "area_percent_of_strongest": 10, "kinetic_energy_and_motion": "O 83%, Nb 17%; stretches Nb–O antisymmetrically"}, {"frequency_cm-1": 810, "symmetry": "Ag", "area_percent_of_strongest": 100, "kinetic_energy_and_motion": "O 96%; stretches Nb–O"}], "optical_modes_by_where_symmetry_allows_them": {"Raman": "8Ag + 10Bg", "infrared": "7Au + 8Bu"}, "mean_electronic_permittivity": 4.4}, "ground_state": {"method": "r²SCAN", "program": "our DFT code", "energy_above_hull_meV_per_atom": 0, "magnetic_order_without_4f_moments": "none"}, "notes_on_the_results": {"notes": ["The line at 326 cm⁻¹ is 72% as strong as the strongest, so the calculation's error could make them change places.", "In the vibration at 810 cm⁻¹, with the largest move of an atom taken as 0.1 Å, the first-order changes of length include +0.04 to +0.11 Å for Nb–O (1.85 to 1.91 Å long, and changing most at 1.85) and −0.07 to −0.03 Å for Nd–O (2.42 to 2.49 Å long, and changing most at 2.47).", "For the three strongest lines, the sites with at least 15% of the kinetic energy are: O1 (76%) and O2 (20%) in the Ag line at 810 cm⁻¹; O2 (59%) and O1 (41%) in the Ag line at 326 cm⁻¹; Nb (55%), Nd (22%) and O2 (16%) in the Ag line at 110 cm⁻¹. An element's sites are numbered in the structure's order.", "A separate calculation of its harmonic spectrum, by frozen waves, found no imaginary mode at its own wavevectors."]}, "run_times": {"this_property": ["Our DFT code, r²SCAN DFPT Γ-point phonons, permittivity and Born charges with their ground state (12 atoms, 60 k-points): 3.5 min on 16 vCPUs (AMD EPYC).", "Our DFT code, r²SCAN DFPT Raman tensors and χ⁽²⁾ with their ground state (12 atoms, 3×3×3 k-mesh, 4×4×4 k-mesh for the field's response in a reduced basis): 5.5 min on 16 vCPUs (Intel Xeon).", "Together these used 2.4 vCPU-hours."]}}